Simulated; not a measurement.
{"formula": "Eu3InP3", "space_group": "Pnma", "property": "orbital make-up of the electronic states", "method": {"name": "r²SCAN+rVV10, with Löwdin's projections of the states", "program": "our DFT code", "known_error": "In our tests on 61 crystals, our DFT code and VASP agreed within 0.05 eV on a centre and 1 point on a share nine times in ten, but another choice of orbitals often changes a share by 10 to 60% of itself, and typically moves a centre by 0.1 eV, or by 0.3 for an early metal's d and 0.7 for a metal's p."}, "notes": ["Our DFT code projects the states on free atoms' orbitals, made orthogonal by Löwdin's method, and our own script averages over energy, so counts and shares are approximate.", "A shell's centre is the mean energy of the middle 80% of its filled states, over all its element's atoms, and its marks are the means around their 10% and 90% points. Its count includes its share of the bonds, so a formally empty shell has one too.", "Energies are from the Fermi level, and states are counted down to −12 eV, or −17 for Eu 5d, In 5s, In 5p and P 3p. A shell may have gaps between its marks, so its centre is a mean and needn't be a level. Weight in a distant band can pull a mark far out, and the centre too.", "Densities of states are of both spins, and are converged to about 5%, except beside narrow peaks and in dips. Those at the Fermi level are averaged over about 0.1 eV, so beside a steep edge they take in its tail.", "The rest of the states lies in shells that aren't named, such as most elements' outer s, or in no orbital, as between the atoms. Most metals' empty p shells aren't projected on, so their neighbours' counts and shares take in part of that weight.", "The d shell of Eu is wide enough to take in part of the neighbours' states, so its weight in the filled states and at the Fermi level can be too high.", "These states are calculated without spin–orbit coupling, which would split Eu 4f and In 5p.", "The remaining notes are on the crystal's structure and ground state.", "r²SCAN can make the volume of a compound of divalent Eu 5% too small."], "caution": "The crystal's structure or ground state is in some doubt; see the notes after the results.", "structure": {"cell": {"a": 12.54, "b": 4.23, "c": 13.331}, "sites": [["Eu", "4c", 0.0743, 0.25, 0.1078], ["Eu", "4c", 0.2748, 0.25, 0.2969], ["Eu", "4c", 0.3562, 0.25, 0.0053], ["In", "4c", 0.0493, 0.25, 0.6989], ["P", "4c", 0.052, 0.25, 0.3613], ["P", "4c", 0.0941, 0.25, 0.8884], ["P", "4c", 0.2461, 0.25, 0.6293]], "relaxed_in": "r²SCAN+rVV10", "starting_structure": "a measured one from the Crystallography Open Database"}, "values": {"filled_shells": {"Eu 5d": {"electrons_per_atom": 1.5, "centre_eV": null, "lower_mark_eV": null, "upper_mark_eV": -1.1}, "Eu 4f": {"electrons_per_atom": 6.9, "centre_eV": -0.36, "lower_mark_eV": -0.5, "upper_mark_eV": -0.2}, "In 5s": {"electrons_per_atom": 0.9, "centre_eV": -7.52, "lower_mark_eV": -11.6, "upper_mark_eV": -5.2}, "In 5p": {"electrons_per_atom": 1.7, "centre_eV": null, "lower_mark_eV": null, "upper_mark_eV": -2.6}, "P 3p": {"electrons_per_atom": 3.8, "centre_eV": -2.93, "lower_mark_eV": -4.9, "upper_mark_eV": -1.9}}, "states_at_the_fermi_level_per_eV_per_atom": 0.23, "mean_states_per_eV_per_atom_in_ranges_from_the_fermi_level": {"−1.5 to 0 eV": 2.01, "−0.3 to 0 eV": 3.09, "0 to 0.3 eV": 0.18, "0 to 1.5 eV": 0.51}, "shares_at_the_fermi_level_percent": {"Eu 4f": 76, "Eu 5d": 13, "P 3p": 7, "In 5p": 1, "In 5s": 1, "the rest": 2}, "states_at_the_fermi_level_per_eV_per_atom_of_its_element": {"Eu 5d": 0.069, "Eu 4f": 0.4, "In 5s": 0.008, "In 5p": 0.02, "P 3p": 0.038}}, "ground_state": {"method": "r²SCAN+rVV10", "program": "our DFT code", "energy_above_hull_meV_per_atom": 20, "magnetic_order": "ferromagnetic"}, "notes_on_the_results": {"notes": ["Part of Eu 5d lies far down, among the s bands, which pull its lower mark down to −10.4 eV, and can pull its centre too, which comes out at −3.95 eV, so neither is given as a value.", "Part of In 5p lies far down, among the s bands, which pull its lower mark down to −10.8 eV, and can pull its centre too, which comes out at −5.33 eV, so neither is given as a value.", "Within 1.5 eV of the Fermi level the density of states, per eV and atom and averaged over about 0.1 eV, is highest (9.37) at −0.35 eV. It stays above half of that from −0.53 to −0.23 eV. Unaveraged, it is under 0.002, as in a gap or a very light band, from about −1.25 to −0.75 eV.", "The remaining notes are on the crystal's structure and ground state.", "r²SCAN puts europium's filled 4f states too high, which often closes a gap, and then makes its magnetic order unreliable. In that functional the crystal's electrons nearly fill whole bands, so the real one may well be a semiconductor.", "r²SCAN+rVV10 can choose the wrong magnetic order in a metal."]}, "run_times": {"this_property": ["Our DFT code, r²SCAN+rVV10 single point with density of states (28 atoms, 81 k-points, 480-point k-mesh for the density of states, spin-polarised): 12 min on 16 vCPUs (AMD EPYC)."]}}